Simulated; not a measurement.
{"formula": "PbBi4Te7", "space_group": "P-3m1", "property": "shifts of the vibrations at Γ with pressure", "method": {"name": "harmonic modes at Γ, from force constants by displacements in r²SCAN+rVV10, in cells with 2% less and more volume, with the shape and atoms relaxed", "program": "The DFT code, with our own scripts for the modes and their slopes", "known_error": "In our tests on 14 insulators without moments, half of 62 measured slopes, all under 10 cm⁻¹ per GPa, were met within 0.4, and nine in ten within 1.1."}, "notes": ["A Grüneisen parameter is −d ln ν/d ln V, and a slope is that times the frequency over the bulk modulus, both at zero pressure and 0 K.", "Under 50 cm⁻¹ neither a Grüneisen parameter nor a slope counts as a value, since a small error in the forces can change them much.", "In our tests, two codes' Grüneisen parameters differed by up to 0.15 for lines above 170 cm⁻¹, and mostly by up to 0.4 for those from 90 to 150, and none under 90 was compared. For a line near 90 cm⁻¹ that pressure softens fast, they were −5.9 and −4.4.", "Polar modes are taken at their transverse frequencies.", "The vibrations are calculated without spin–orbit coupling, which can shift them with such heavy atoms.", "The remaining notes are on the crystal's structure and ground state.", "The ground state's two gaps alone don't show whether spin–orbit coupling has inverted the bands.", "Without spin–orbit coupling, the gap in r²SCAN+rVV10 of a compound of Pb, Bi or Po can be far wider than the real one, as it is in PbTe and Bi₂Te₃.", "With spin–orbit coupling a gap in r²SCAN+rVV10 is usually too narrow, unless the bands are inverted, so it needn't be nearer the real one than the gap without."], "caution": "Some of these results are doubtful; see the notes after them.", "structure": {"cell": {"a": 4.423, "c": 24.685}, "sites": [["Pb", "1a", 0, 0, 0], ["Bi", "2d", "1/3", "2/3", 0.1616], ["Bi", "2d", "1/3", "2/3", 0.4179], ["Te", "1b", 0, 0, 0.5], ["Te", "2c", 0, 0, 0.2299], ["Te", "2d", "1/3", "2/3", 0.651], ["Te", "2d", "1/3", "2/3", 0.9207]], "relaxed_in": "r²SCAN+rVV10", "starting_structure": "a calculated one from the Materials Project"}, "values": {"highest_mode_slope_cm-1_per_GPa": 2.5, "highest_mode_gruneisen_parameter": 0.5, "least_gruneisen_parameter_of_modes_from_50_cm-1": 0.1, "modes": [{"frequency_cm-1": 14, "symmetry": "Eu", "allowed_in": "infrared", "gruneisen_parameter": null, "slope_cm-1_per_GPa": null, "kinetic_energy_and_motion": "Bi 54%, Te 36%"}, {"frequency_cm-1": 21, "symmetry": "A2u", "allowed_in": "infrared", "gruneisen_parameter": null, "slope_cm-1_per_GPa": null, "kinetic_energy_and_motion": "Te 45%, Bi 45%"}, {"frequency_cm-1": 27, "symmetry": "Eg", "allowed_in": "Raman", "gruneisen_parameter": null, "slope_cm-1_per_GPa": null, "kinetic_energy_and_motion": "Bi 68%, Te 32%"}, {"frequency_cm-1": 38, "symmetry": "Eg", "allowed_in": "Raman", "gruneisen_parameter": null, "slope_cm-1_per_GPa": null, "kinetic_energy_and_motion": "Bi 72%, Te 28%"}, {"frequency_cm-1": 41, "symmetry": "A1g", "allowed_in": "Raman", "gruneisen_parameter": null, "slope_cm-1_per_GPa": null, "kinetic_energy_and_motion": "Bi 53%, Te 47%"}, {"frequency_cm-1": 48, "symmetry": "Eu", "allowed_in": "infrared", "gruneisen_parameter": null, "slope_cm-1_per_GPa": null, "kinetic_energy_and_motion": "Pb 57%, Bi 27%, Te 16%"}, {"frequency_cm-1": 58, "symmetry": "A1g", "allowed_in": "Raman", "gruneisen_parameter": 1.6, "slope_cm-1_per_GPa": 3.2, "kinetic_energy_and_motion": "Bi 54%, Te 46%"}, {"frequency_cm-1": 61, "symmetry": "Eu", "allowed_in": "infrared", "gruneisen_parameter": 2.4, "slope_cm-1_per_GPa": 5.1, "kinetic_energy_and_motion": "Te 57%, Bi 29%; stretches Bi–Te"}, {"frequency_cm-1": 73, "symmetry": "Eu", "allowed_in": "infrared", "gruneisen_parameter": 3.3, "slope_cm-1_per_GPa": 8.3, "kinetic_energy_and_motion": "Te 69%, Bi 27%; stretches Bi–Te"}, {"frequency_cm-1": 76, "symmetry": "A2u", "allowed_in": "infrared", "gruneisen_parameter": 0.9, "slope_cm-1_per_GPa": 2.2, "kinetic_energy_and_motion": "Pb 46%, Te 37%, Bi 18%"}, {"frequency_cm-1": 89, "symmetry": "Eg", "allowed_in": "Raman", "gruneisen_parameter": 1.4, "slope_cm-1_per_GPa": 4.4, "kinetic_energy_and_motion": "Te 81%, Bi 19%; stretches Bi–Te"}, {"frequency_cm-1": 103, "symmetry": "Eu", "allowed_in": "infrared", "gruneisen_parameter": 0.6, "slope_cm-1_per_GPa": 2.1, "kinetic_energy_and_motion": "Te 94%"}, {"frequency_cm-1": 105, "symmetry": "Eg", "allowed_in": "Raman", "gruneisen_parameter": 0.6, "slope_cm-1_per_GPa": 2.0, "kinetic_energy_and_motion": "Te 83%, Bi 17%"}, {"frequency_cm-1": 106, "symmetry": "A2u", "allowed_in": "infrared", "gruneisen_parameter": 0.1, "slope_cm-1_per_GPa": 0.3, "kinetic_energy_and_motion": "Te 76%, Pb 17%; stretches Bi–Te"}, {"frequency_cm-1": 108, "symmetry": "Eu", "allowed_in": "infrared", "gruneisen_parameter": 1.0, "slope_cm-1_per_GPa": 3.6, "kinetic_energy_and_motion": "Te 83%"}, {"frequency_cm-1": 109, "symmetry": "Eg", "allowed_in": "Raman", "gruneisen_parameter": 1.1, "slope_cm-1_per_GPa": 4.0, "kinetic_energy_and_motion": "Te 76%, Bi 24%; stretches Bi–Te"}, {"frequency_cm-1": 115, "symmetry": "A1g", "allowed_in": "Raman", "gruneisen_parameter": 0.7, "slope_cm-1_per_GPa": 2.8, "kinetic_energy_and_motion": "Te 100%"}, {"frequency_cm-1": 119, "symmetry": "A2u", "allowed_in": "infrared", "gruneisen_parameter": 0.6, "slope_cm-1_per_GPa": 2.6, "kinetic_energy_and_motion": "Te 86%"}, {"frequency_cm-1": 137, "symmetry": "A2u", "allowed_in": "infrared", "gruneisen_parameter": 0.4, "slope_cm-1_per_GPa": 2.0, "kinetic_energy_and_motion": "Te 56%, Bi 40%; stretches Bi–Te"}, {"frequency_cm-1": 142, "symmetry": "A2u", "allowed_in": "infrared", "gruneisen_parameter": 0.6, "slope_cm-1_per_GPa": 2.9, "kinetic_energy_and_motion": "Te 53%, Bi 47%; stretches Bi–Te"}, {"frequency_cm-1": 144, "symmetry": "A1g", "allowed_in": "Raman", "gruneisen_parameter": 0.5, "slope_cm-1_per_GPa": 2.3, "kinetic_energy_and_motion": "Te 54%, Bi 46%; stretches Bi–Te"}, {"frequency_cm-1": 144, "symmetry": "A1g", "allowed_in": "Raman", "gruneisen_parameter": 0.5, "slope_cm-1_per_GPa": 2.5, "kinetic_energy_and_motion": "Te 53%, Bi 47%; stretches Bi–Te"}], "bulk_modulus_GPa": 29, "percent_change_of_axes_for_1_percent_of_volume": {"a": 0.18, "c": 0.64}}, "ground_state": {"method": "r²SCAN+rVV10", "program": "dft", "energy_above_hull_meV_per_atom": 1, "magnetic_order": "none"}, "notes_on_the_results": {"notes": ["The lowest frequency is too near zero to tell whether the crystal would distort, since for such a vibration a real one under 20 cm⁻¹ can't be told from an imaginary one.", "A separate calculation of its harmonic spectrum, by frozen waves, found no imaginary mode at its own wavevectors."]}, "run_times": {"this_property": ["r²SCAN+rVV10 relaxation in a fixed cell, 5 runs (12 atoms, 144 k-points): from 13 s (3 steps) to 23 s (5 steps) on 16 vCPUs (AMD EPYC), summing to 85 s.", "r²SCAN+rVV10 finite-difference Γ-point phonons with their ground state, 4 runs (12 atoms): from 69 s (144 k-points) to 10 min (441 k-points) on 16 vCPUs, summing to 29 min.", "Together these used 8.1 vCPU-hours."]}}